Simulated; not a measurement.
{"formula": "SrNi2P2", "space_group": "I4/mmm", "property": "phonon spectrum", "method": {"name": "harmonic phonons by finite displacements in r²SCAN", "program": "The DFT code for the forces and phonopy 4.13 for the interpolation, with our own scripts for the force constants and sums", "known_error": "In our tests on crystals that r²SCAN makes metals without moments, the entropy at 298 K was typically 2% from the measured one and at worst 13% too low (13 crystals), the highest optical frequency at Γ, without any longitudinal shift, typically 4% and at worst 14% (14), and the zone's boundary wasn't tested."}, "notes": ["The force constants are from frozen waves at 4 distinct wavevectors, on a superlattice that is at least 7 Å across.", "The electrons are smeared by 0.15 eV, which weakens any anomaly that comes from the Fermi surface.", "On a superlattice under 10 Å across the displacements may be off by 5% or more, since it has few of the long waves on which they rest.", "The sums over the modes are given whether or not the crystal survives to each temperature, and leave out anharmonicity, thermal expansion and the electrons' part.", "The k-points can move a metal's low modes far: in our tests a denser mesh raised one by half in one metal, and made a large imaginary one real in another.", "An instability that the Fermi surface causes between the calculated wavevectors could be missed, as could a weak one to a uniform strain.", "The Debye temperature is that of a Debye spectrum with the same mean frequency, and can lie far from the usual one, which rests on the sound waves.", "The dispersion's lines are in the reciprocal axes of the conventional cell, and run from Γ up to the wave that doubles the primitive cell. A point with * is interpolated, which is least sure for the lowest branches, and can make a real mode imaginary. On a superlattice under 10 Å across, a low mode with * can be off by half or more, as one was in our test of HfVGe.", "Wavevectors q are in the reciprocal axes of the conventional cell."], "structure": {"cell": {"a": 3.887, "c": 11.105}, "sites": [["Sr", "2a", 0, 0, 0], ["Ni", "4d", 0, 0.5, 0.25], ["P", "4e", 0, 0, 0.3485]], "relaxed_in": "r²SCAN", "starting_structure": "a calculated one from the Materials Project"}, "values": {"has_imaginary_modes": false, "highest_frequency_cm-1": 345, "optical_frequencies_at_gamma_cm-1": [102, 102, 118, 118, 144, 173, 293, 308, 332, 332, 333, 333], "frequencies_at_zone_boundary_cm-1": {"q = (0, 0, 1)": [68, 68, 92, 92, 94, 110, 110, 114, 171, 290, 311, 332, 332, 334, 334], "q = (1/2, 0, 1/2)": [77, 92, 93, 101, 108, 111, 150, 174, 177, 282, 293, 326, 328, 331, 334], "q = (1/2, 1/2, 0)": [98, 101, 101, 129, 132, 136, 138, 184, 184, 273, 278, 320, 322, 343, 345]}, "dispersion_cm-1": {"(ζ, 0, 0)": {"ζ = 0": [0, 0, 0, 102, 102, 118, 118, 144, 173, 293, 308, 332, 332, 333, 333], "ζ = 1/4*": [49, 58, 96, 113, 114, 117, 127, 138, 176, 287, 298, 329, 330, 330, 336], "ζ = 1/2*": [83, 84, 93, 104, 106, 111, 150, 174, 176, 281, 293, 326, 328, 331, 334], "ζ = 3/4*": [72, 73, 95, 96, 104, 129, 132, 138, 176, 282, 301, 328, 329, 331, 339], "ζ = 1": [68, 68, 92, 92, 94, 110, 110, 114, 171, 290, 311, 332, 332, 334, 334]}, "(ζ, ζ, 0)": {"ζ = 0": [0, 0, 0, 102, 102, 118, 118, 144, 173, 293, 308, 332, 332, 333, 333], "ζ = 1/8*": [38, 55, 77, 110, 114, 118, 118, 136, 174, 289, 301, 329, 333, 333, 334], "ζ = 1/4*": [66, 99, 115, 116, 118, 131, 135, 143, 176, 278, 286, 325, 331, 335, 338], "ζ = 3/8*": [85, 105, 107, 121, 125, 141, 147, 171, 180, 271, 278, 322, 325, 340, 343], "ζ = 1/2": [98, 101, 101, 129, 132, 136, 138, 184, 184, 273, 278, 320, 322, 343, 345]}, "(0, 0, ζ)": {"ζ = 0": [0, 0, 0, 102, 102, 118, 118, 144, 173, 293, 308, 332, 332, 333, 333], "ζ = 1/4*": [22, 22, 29, 102, 102, 116, 116, 142, 173, 292, 309, 332, 332, 333, 333], "ζ = 1/2*": [42, 42, 56, 101, 101, 113, 113, 135, 172, 291, 310, 332, 332, 334, 334], "ζ = 3/4*": [59, 59, 80, 96, 96, 110, 110, 124, 171, 290, 311, 332, 332, 334, 334], "ζ = 1": [68, 68, 92, 92, 94, 110, 110, 114, 171, 290, 311, 332, 332, 334, 334]}}, "density_of_states": {"bin_width_cm-1": 20, "percent_of_modes": [0, 0, 1, 5, 8, 18, 11, 6, 9, 1, 0, 0, 0, 5, 7, 1, 24, 2]}, "mean_frequency_cm-1": 198, "mean_frequency_by_element_cm-1": {"Sr": 113, "Ni": 168, "P": 272}, "debye_temperature_of_the_mean_frequency_K": 381, "widest_gap_cm-1": 85, "branch_groups": [{"branches": 9, "range_cm-1": [0, 184], "kinetic_energy_percent": {"Ni": 52, "Sr": 33, "P": 15}}, {"branches": 2, "range_cm-1": [269, 311], "kinetic_energy_percent": {"P": 72, "Ni": 28}}, {"branches": 4, "range_cm-1": [320, 345], "kinetic_energy_percent": {"P": 81, "Ni": 19}}], "zero_point_energy_meV_per_atom": 36.9, "vibrational_free_energy_meV_per_atom": {"50 K": 37, "100 K": 33, "200 K": 16, "298 K": -11, "600 K": -135, "1000 K": -360}, "vibrational_entropy_J_per_K_mol_atoms": {"50 K": 2.9, "100 K": 9.9, "200 K": 22.0, "298 K": 30.7, "600 K": 47.3, "1000 K": 59.9}, "isochoric_heat_capacity_J_per_K_mol_atoms": {"50 K": 6.4, "100 K": 13.9, "200 K": 20.6, "298 K": 22.8, "600 K": 24.4, "1000 K": 24.7}, "isochoric_specific_heat_at_298_K_J_per_g_K": 0.426, "mean_on_site_force_constant_N_per_m": {"Sr": 69, "Ni": 121, "P": 149}, "rms_displacement_along_one_axis_at_298_K_Å": {"Sr": 0.091, "Ni": 0.095, "P": 0.091}, "rms_displacement_along_one_axis_at_0_K_Å": {"Sr": 0.043, "Ni": 0.047, "P": 0.051}, "rms_displacement_by_axis_at_298_K_Å": {"Sr": {"c": 0.094, "perpendicular to c": 0.09}, "Ni": {"c": 0.106, "perpendicular to c": 0.089}, "P": {"c": 0.102, "perpendicular to c": 0.085}}}, "measured": ["Measured on SrNi2P2 (Immm): Debye temperature 348 K (calorimetric, specific heat)."], "ground_state": {"method": "r²SCAN", "program": "dft", "energy_above_hull_meV_per_atom": 0, "magnetic_order": "none"}, "notes_on_the_results": {"notes": ["The zone's boundary is listed only where a wave doubles the cell. The softest mode there has 70% of its kinetic energy on Ni and 30% on P, and moves the atoms mostly perpendicular to c. Ni moves furthest.", "The remaining notes are on the crystal's structure and ground state.", "The crystal's relaxation began in space group Immm with 15 atoms in the primitive cell, and ended within 0.03 Å of the higher symmetry of space group I4/mmm."]}, "run_times": {"this_property": ["r²SCAN single point (5 atoms, 1,176 k-points): 28 s on 4 vCPUs (Intel Xeon).", "r²SCAN single point, 17 runs: from 19 s (5 atoms, 1,176 k-points) to 1.9 min (10 atoms, 588 k-points) on 16 vCPUs, summing to 13 min.", "phonopy, phonon spectrum and thermal properties from given force constants (5 atoms): 2 s on 4 vCPUs (AMD EPYC).", "phonopy, phonon density of states from given force constants (5 atoms): 2 s on 4 vCPUs (AMD EPYC).", "phonopy, phonon dispersion from given force constants (5 atoms): 1 s on 4 vCPUs (AMD EPYC).", "Together these used 3.5 vCPU-hours."]}}